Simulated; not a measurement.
{"formula": "Th3Si2", "space_group": "P4/mbm", "property": "relaxed structure and ground state", "method": {"name": "rVV10", "program": "VASP 6.6.1", "in_general": "The crystal is relaxed with density functional theory in VASP, a plane-wave PAW code, using rVV10, a nonlocal van der Waals functional, with spin. DFT starts from a learned potential's guess (PET-MAD or PET-OMat) where that lies near the starting structure, and from the starting structure too where the guess goes far. A few collinear magnetic orders are tried wherever a moment survives, and the relaxation keeps the starting symmetry unless such an order lowers it. All this is at 0 K, for perfectly ordered crystals, without zero-point energy, spin–orbit coupling or a Hubbard U. VASP gives the energies, forces and stresses, and our own optimiser moves the atoms and the cell, with the stress corrected for the finite cutoff."}, "notes": ["Thorium has no stable isotope, so this crystal is radioactive."], "values": {"volume_Å3_per_atom": 26.35, "density_g_per_cm3": 9.48, "formation_energy_eV_per_atom": -0.601, "band_gap_eV": 0.0, "magnetic_order": "none"}, "structure": {"cell": {"a": 7.928, "c": 4.193}, "sites": [["Th", "2a", 0, 0, 0], ["Th", "4h", 0.1805, 0.6805, 0.5], ["Si", "4g", 0.3871, 0.8871, 0]], "relaxed_in": "rVV10", "starting_structure": "a calculated one from the Materials Project", "before_relaxation": {"space_group": "P4/mbm", "cell": {"a": 7.867, "c": 4.156}, "sites": [["Th", "2a", 0, 0, 0], ["Th", "4h", 0.1811, 0.6811, 0.5], ["Si", "4g", 0.3875, 0.8875, 0]]}}, "notes_on_the_results": {"notes": ["Relaxed Th₃Si₂: space group P4/mbm, 10 atoms in the primitive cell, 26.35 Å³ per atom, 9.48 g/cm³", "Neighbours: Th1 has 4 Si at 3.20 Å and 8 Th at 3.59 Å. Th2 has 6 Si (2 at 3.12 and 4 at 3.18 Å) and 4 Th at 3.59 Å. Si has 1 Si at 2.53 Å and 8 Th (2 at 3.12, 4 at 3.18 and 2 at 3.20 Å).", "Formation energy: −0.601 eV per atom, from fcc Th (space group Fm-3m) and Si (space group Fd-3m).", "Magnetism: no moments. No lower state came from starting with parallel spins.", "Band gap (rVV10): none, so it is a metal. The density of states at the Fermi level, averaged over about 0.1 eV, is 0.93 per eV per atom."]}, "run_times": {"this_calculation": ["The learned potential PET-MAD, first guess at the structure, which DFT may not use (10 atoms): 13 s on 4 vCPUs (AMD EPYC).", "VASP, rVV10 single point, 4 runs (10 atoms): from 45 s (80 k-points, light settings) to 2.8 min (80 k-points, spin-polarised, light settings) on 16 vCPUs, summing to 7.3 min.", "The learned potential PET-OMat, finite-difference Hessian to precondition DFT's relaxation (10 atoms): 10 s on 4 vCPUs (Intel Xeon).", "VASP, rVV10 relaxation (10 atoms, 72 k-points, 4 steps): 2.5 min on 16 vCPUs (Intel Xeon).", "VASP, rVV10 single point with band energies (10 atoms, 160 k-points, bands at 72 k-points): 3.1 min on 16 vCPUs (AMD EPYC).", "Together these used 3.5 vCPU-hours."]}}